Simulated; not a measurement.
{"title": "H₂O breaking the last Si–Si back bond of (*Si)SiF₃, on Si(111), with one H on each top Si atom", "sort": "cleavage of the last back bond", "process": "chemical etching, by neutral molecules or atoms in a vacuum, with no ions, light or solvent", "equation": "(*Si)SiF₃ + H₂O(g) → *SiH + SiF₃(OH)(g)", "notation": "A star marks an atom that is bound to the rest of the solid, a dot a dangling bond, and (g) one molecule or atom in the gas.", "surface": "Si(111), with one H on each top Si atom. In place of one H, a further Si atom with F, F and F was bound to the surface.", "molecules": ["H₂O, water"], "series": [{"series": "A molecule breaks one of a surface atom's bonds (the proton's relay: none; the surface: Si(111), with one H on each top Si atom; the site: 1; the bond: to *Si (a back bond); the atom's end groups: F₃; the atom's bonds to the solid: 1; the added atom: Si)", "what_changes": "the etchant", "here": "H₂O"}, {"series": "A molecule breaks one of a surface atom's bonds (the etchant: H₂O; the proton's relay: none; the surface: Si(111), with one H on each top Si atom; the site: 1; the bond: to *Si (a back bond); the atom's bonds to the solid: 1; the added atom: Si)", "what_changes": "the atom's end groups", "here": "F₃"}], "method": {"slab": "The slab was cut from the bulk crystal, with 3 bilayers and an H-capped back. The lowest bilayer and its H are held. For this record DFT relaxed all but the 27 held atoms of the slab's 75 (Si₅₅H₁₇F₃), in a periodic cell of 11.53 by 11.53 Å at 120° (1.15 nm²) that is 27.5 Å high.", "dft": "Plane-wave PAW DFT in our DFT code, with a cutoff of 570 eV (around which the plane waves fade out), a 2×2 mesh of k-points shifted from Γ by 0.5 and 0.5 of a step, Gaussian smearing of 0.01 eV and a dipole correction. Each gas is one molecule in a box, at the same cutoff. Structures were converged on r²SCAN+rVV10's own forces, to 0.03 eV/Å unless a doubt says otherwise, by our optimiser, in which a learned potential only chooses the next point. Each energy is then a single point with a search for lower electronic states, magnetic ones included. The values in HSE06-D3(BJ), rev-vdW-DF2, RPBE and ωB97M-V are such single points on r²SCAN+rVV10's structures, and not those methods' own minima or saddles. RPBE has no dispersion term, so can put a state that dispersion binds, as it does a large adsorbed molecule, far too high. VASP 6.6.1 repeated r²SCAN+rVV10's single points, with its own PAW datasets and a cutoff of 600 eV.", "search": "Paths were searched with the potential PET-MAD (PET-MAD-S 1.6, learned from r²SCAN without spin), with D3(BJ) added. From 1 choice of reacting atoms it relaxed 110 poses with the bonds half made, tried to climb from 16 of them to saddles, and drove the bonds from 10 other starts, and found 24 paths, repeats included. 2 of the lowest paths were then tried in DFT. The record gives one that runs downhill from the gas if there is one, and otherwise the lowest, preferring those without side reactions. Each saddle has a negative curvature in DFT, and was followed down on both sides. A lower path, or another reaction altogether, may exist. Any barrier between the gas and the path's start wasn't searched for in DFT. Beside those counts, a second search from 40 new starts, with another learned potential, offered DFT one further path. The lowest product was also sought by a second search, from new starts.", "clusters": "A value “on a cluster” is the slab's in ωB97M-V, plus the named method's less ωB97M-V's on H11F3OSi5, which is cut from each structure around the reacting atoms, with H on its 9 cut bonds. A gas is its own cluster. Those runs are our DFT code's, all-electron and scalar-relativistic, with the functionals in x2c-TZVPPall with added diffuse functions, and with no counterpoise correction. CCSD(T) is on restricted Hartree–Fock orbitals, with a frozen core and frozen natural orbitals, in x2c-TZVPPall, and MP2 adds the step to x2c-QZVPPall with diffuse functions, without extrapolating. Whatever the cluster leaves out, such as most of a molecule's binding by dispersion, stays the hybrid's. As a test of the cut, the change from r²SCAN+rVV10 to ωB97M-V in the barrier differs by 0.01 eV between cluster and slab, or 0% of that value.", "zero_point_terms": "They are harmonic, from the vibrations of 11 atoms at and around the reacting bonds, with all the others held.", "warnings": "The optimiser's points go through the program's interface for dynamics, which can warn of a trajectory's energy whenever the search jumps to an unrelated structure. A real change of electronic state at a given structure shows against its single point, and is then listed as a doubt."}, "known_errors": ["Where 17 saddles from the same search were set against experiments, mostly for small molecules on silicon and metals, r²SCAN+rVV10's energy from the gas was off by 0.38 eV on average (70% of their mean size), and too low in 16. Against seven measured activation energies of eliminations from silanes, halodisilanes and germanes in the gas, r²SCAN+rVV10 with zero-point terms was off by 0.18 eV on average (8%), and missed our mark on the changes between like reactions (0.28 eV off, or about 100% of their mean size). On those molecules ωB97M-V (7%) and CCSD(T) (5%) met our marks. The highest step of one atom's removal didn't predict the measured activation energies of eight whole etches of Si and SiO₂, and missed our mark. Three of those, all by halogens or their atoms, had a stage for which no path to a stable product was found, and the other five were off by 0.8 eV on average (about 80%).", "In a random 44 steps with a whole barrier, a harder search from another seed moved that by a mean 0.04 eV (3%), and lowered no highest saddle by over 0.05 eV, but in two it found only a barrier 0.3 or 0.5 eV (5 or 48%) higher. Of eight with a partial or stray path, it lowered one by 1.05 eV (75% of those barriers' mean). Of 11 with no barrier, it gave a saddle in one. ", "Energies are electronic ones, extrapolated to no smearing, with no zero-point, thermal or entropy terms and no spin–orbit coupling. They hold for this slab and coverage, and the slab's size wasn't varied for this case."], "reacting_bonds": {"mechanism_searched": "The reacting Si atom gains OH, and the Si atom from which it parts gains H.", "site_and_mechanism": "directly", "bonds_to_form": ["Si72–O76", "Si46–H77"], "bonds_to_break": ["O76–H77", "Si72–Si46"]}, "outcome": "One saddle was found on the path.", "values": [{"quantity": "barrier", "definition": "The energy of the saddle less that of the path's start.", "eV": {"r²SCAN+rVV10": 1.46, "CCSD(T) on a cluster": 1.75, "HSE06-D3(BJ)": 1.59, "rev-vdW-DF2": 1.48, "RPBE": 1.64, "ωB97M-V": 1.66, "r²SCAN+rVV10 in VASP": 1.47}, "agreement": "The slab's 4 methods with dispersion span 0.20 eV, or 14% of r²SCAN+rVV10's value.", "zero_point_term_to_add_eV": {"r²SCAN+rVV10": -0.11}}, {"quantity": "saddle's energy from the gas", "definition": "The energy of the saddle less that of the reactants apart. It's negative where the saddle lies below the gas's level.", "eV": {"r²SCAN+rVV10": 1.24, "CCSD(T) on a cluster": 1.56, "HSE06-D3(BJ)": 1.41, "rev-vdW-DF2": 1.3, "RPBE": 1.68, "ωB97M-V": 1.46, "r²SCAN+rVV10 in VASP": 1.25}, "agreement": "The slab's 4 methods with dispersion agree on the sign, and span 0.22 eV, or 18% of r²SCAN+rVV10's value. RPBE, without dispersion, has the same sign as r²SCAN+rVV10.", "zero_point_term_to_add_eV": {"r²SCAN+rVV10": -0.06}}, {"quantity": "reverse barrier", "definition": "The energy of the saddle less that of the path's end.", "eV": {"r²SCAN+rVV10": 2.35, "CCSD(T) on a cluster": 2.69, "HSE06-D3(BJ)": 2.35, "rev-vdW-DF2": 2.26, "RPBE": 2.49, "ωB97M-V": 2.57, "r²SCAN+rVV10 in VASP": 2.36}, "agreement": "The slab's 4 methods with dispersion span 0.31 eV, or 13% of r²SCAN+rVV10's value.", "zero_point_term_to_add_eV": {"r²SCAN+rVV10": -0.06}}, {"quantity": "largest rise", "definition": "Each method's own largest rise from one state to a later one, between the reactants and the products, among the states that it calculated. In r²SCAN+rVV10 it's from the path's start to the saddle.", "eV": {"r²SCAN+rVV10": 1.46, "CCSD(T) on a cluster": 1.75, "HSE06-D3(BJ)": 1.59, "rev-vdW-DF2": 1.48, "RPBE": 1.68, "ωB97M-V": 1.66, "r²SCAN+rVV10 in VASP": 1.47}, "agreement": "The slab's 4 methods with dispersion span 0.20 eV, or 14% of r²SCAN+rVV10's value.", "zero_point_term_to_add_eV": {"r²SCAN+rVV10": -0.11}}, {"quantity": "adsorption energy", "definition": "The energy of the path's start less that of the reactants apart. It's negative where the gas binds, before it reacts. Only places near the reacting sites were searched.", "eV": {"r²SCAN+rVV10": -0.21, "CCSD(T) on a cluster": -0.19, "HSE06-D3(BJ)": -0.18, "rev-vdW-DF2": -0.17, "RPBE": 0.04, "ωB97M-V": -0.21, "r²SCAN+rVV10 in VASP": -0.22}, "agreement": "The slab's 4 methods with dispersion agree on the sign, and span 0.04 eV, or 19% of r²SCAN+rVV10's value. RPBE, without dispersion, has the opposite sign to r²SCAN+rVV10.", "zero_point_term_to_add_eV": {"r²SCAN+rVV10": 0.05}}, {"quantity": "reaction energy", "definition": "The energy of the products apart less that of the reactants apart. It's negative where the step releases energy. The surface after was relaxed from this path's end, and may not be in its lowest form.", "eV": {"r²SCAN+rVV10": -0.9, "CCSD(T) on a cluster": -0.93, "HSE06-D3(BJ)": -0.66, "rev-vdW-DF2": -0.75, "RPBE": -0.91, "ωB97M-V": -0.89, "r²SCAN+rVV10 in VASP": -0.88}, "agreement": "The slab's 4 methods with dispersion agree on the sign, and span 0.24 eV, or 27% of r²SCAN+rVV10's value. RPBE, without dispersion, has the same sign as r²SCAN+rVV10.", "zero_point_term_to_add_eV": {"r²SCAN+rVV10": -0.01}}, {"quantity": "reaction energy before anything leaves", "definition": "The energy of the path's end less that of the reactants apart.", "eV": {"r²SCAN+rVV10": -1.11, "CCSD(T) on a cluster": -1.13, "HSE06-D3(BJ)": -0.94, "rev-vdW-DF2": -0.95, "RPBE": -0.81, "ωB97M-V": -1.11, "r²SCAN+rVV10 in VASP": -1.11}, "agreement": "The slab's 4 methods with dispersion agree on the sign, and span 0.17 eV, or 15% of r²SCAN+rVV10's value. RPBE, without dispersion, has the same sign as r²SCAN+rVV10.", "zero_point_term_to_add_eV": {"r²SCAN+rVV10": 0.01}}, {"quantity": "desorption energy of what leaves", "definition": "The energy of the products apart less that of the path's end. It includes the surface's relaxation afterwards, and no barrier to it was searched for.", "eV": {"r²SCAN+rVV10": 0.21, "CCSD(T) on a cluster": 0.2, "HSE06-D3(BJ)": 0.27, "rev-vdW-DF2": 0.2, "RPBE": -0.1, "ωB97M-V": 0.22, "r²SCAN+rVV10 in VASP": 0.22}, "agreement": "The slab's 4 methods with dispersion agree on the sign, and span 0.07 eV, or 33% of r²SCAN+rVV10's value. RPBE, without dispersion, has the opposite sign to r²SCAN+rVV10.", "zero_point_term_to_add_eV": {"r²SCAN+rVV10": -0.01}}], "rate_constants": {"about": "log₁₀ of rates in s⁻¹ over one saddle at one site, by harmonic transition-state theory. Each takes its method's energies, and r²SCAN+rVV10's quantum vibrations of the atoms that the zero-point terms cover, with those under 50 cm⁻¹ raised to that. The spread is that of the methods with dispersion. It isn't the whole error, since tunnelling, other paths, anharmonic motion and the other atoms' entropy are left out. None is given where a barrier is too low for the theory, or from a molecule that the method binds by under 3kT. They haven't been checked against measurements, and aren't rates of growth or etching.", "tables": [{"of": "From the gas over the saddle. It's for a free site and an ideal gas at 1 Torr, and holds while adsorbed molecules mostly desorb again. None is given where they would mostly fill the site.", "rates": [{"celsius": 25, "log10_per_second": {"r²SCAN+rVV10": -17.4, "CCSD(T) on a cluster": -22.8, "HSE06-D3(BJ)": -20.3, "rev-vdW-DF2": -18.4, "RPBE": -24.8, "ωB97M-V": -21.0}, "spread_in_decades": 5.4}, {"celsius": 250, "log10_per_second": {"r²SCAN+rVV10": -8.9, "CCSD(T) on a cluster": -12.0, "HSE06-D3(BJ)": -10.6, "rev-vdW-DF2": -9.5, "RPBE": -13.2, "ωB97M-V": -11.0}, "spread_in_decades": 3.1}, {"celsius": 600, "log10_per_second": {"r²SCAN+rVV10": -4.3, "CCSD(T) on a cluster": -6.1, "HSE06-D3(BJ)": -5.2, "rev-vdW-DF2": -4.6, "RPBE": -6.8, "ωB97M-V": -5.5}, "spread_in_decades": 1.8}]}, {"of": "From the path's start over the saddle. The molecule can desorb instead, so this doesn't rank gases by how readily they react.", "rates": [{"celsius": 25, "log10_per_second": {"r²SCAN+rVV10": -11.1, "CCSD(T) on a cluster": -16.1, "HSE06-D3(BJ)": -13.5, "rev-vdW-DF2": -11.5, "RPBE": null, "ωB97M-V": -14.6}, "spread_in_decades": 5.0}, {"celsius": 250, "log10_per_second": {"r²SCAN+rVV10": -1.6, "CCSD(T) on a cluster": -4.4, "HSE06-D3(BJ)": null, "rev-vdW-DF2": null, "RPBE": null, "ωB97M-V": -3.6}}]}, {"of": "Backwards from the path's end over the saddle. The molecule can desorb instead, so this doesn't rank gases by how readily they react.", "rates": [{"celsius": 25, "log10_per_second": {"r²SCAN+rVV10": -26.5, "CCSD(T) on a cluster": -32.2, "HSE06-D3(BJ)": -26.4, "rev-vdW-DF2": -24.9, "RPBE": null, "ωB97M-V": -30.1}, "spread_in_decades": 7.3}, {"celsius": 250, "log10_per_second": {"r²SCAN+rVV10": -9.8, "CCSD(T) on a cluster": -13.0, "HSE06-D3(BJ)": -9.7, "rev-vdW-DF2": -8.9, "RPBE": null, "ωB97M-V": -11.8}, "spread_in_decades": 4.1}, {"celsius": 600, "log10_per_second": {"r²SCAN+rVV10": null, "CCSD(T) on a cluster": null, "HSE06-D3(BJ)": -0.8, "rev-vdW-DF2": null, "RPBE": null, "ωB97M-V": null}}]}]}, "notes": ["A separate search over sites and conformers found no product of this equation alone that lies more than 0.05 eV below this path's.", "HSE06-D3(BJ)'s values are less sure, since the program warned of the saddle (dispersion reference change)."], "states": {"about": "All of these are r²SCAN+rVV10's, unless a key names another method. An atom's number is its place in the cell, and a bonded neighbour is any atom within about 1.3 times the sum of the covalent radii, which at a saddle can be a mere contact. Energies count from the surface before the step, with any arriving gas far away. An imaginary wavenumber is from DFT's curvature along a direction that the optimiser's model gave, so its size is a lower limit. Stiff vibrations are the harmonic ones above 1300 cm⁻¹, of the atoms around the reacting bonds alone. Bader's charges are left out where their basins were doubtful, and on a slab with covalent bonds between like atoms, where their signs can mislead. Löwdin's are on another scale, and are too positive by the electrons that their orbitals miss, as their mean shows. A slab's gap and edges are those of the whole thin slab at its k-points, surface states and underside included, so they aren't the material's own. Those points omit Γ, so they can overstate even the slab's gap, and serve only to compare states. Where a molecule has no bound empty level, its LUMO is a state of its box. The dipole is the whole cell's, and is positive where its positive end is on top.", "in_order": [{"state": "the surface before the step", "is": "a minimum", "lengths_Å": {"Si72–Si46": 2.32}, "bonded_neighbours_Å": {"Si46": "Si72 2.32, Si37 2.35, Si45 2.35, Si43 2.35", "Si72": "F75 1.58, F73 1.58, F74 1.58, Si46 2.32"}, "loewdin_charges_e": {"Si46": -0.08, "Si72": 1.71, "mean of all atoms": 0.04}, "gap_eV": {"r²SCAN+rVV10": 1.42, "HSE06-D3(BJ)": 1.85}, "band_edges_from_the_vacuum_eV": {"r²SCAN+rVV10": {"highest_filled": -5.47, "lowest_empty": -4.05}, "HSE06-D3(BJ)": {"highest_filled": -5.73, "lowest_empty": -3.88}}, "dipole_e_Å": -0.27}, {"state": "the arriving gas", "is": "a molecule of H₂O", "lengths_Å": {"O76–H77": 0.96}, "stiff_vibrations_per_cm": [1643, 3811, 3912], "bonded_neighbours_Å": {"O76": "H77 0.96, H78 0.96", "H77": "O76 0.96"}, "loewdin_charges_e": {"O76": -0.73, "H77": 0.43, "mean of all atoms": 0.04}, "homo_lumo_gap_eV": {"r²SCAN+rVV10": 7.22, "HSE06-D3(BJ)": 7.97}}, {"state": "the path's start", "is": "a minimum", "energy_eV": -0.21, "lengths_Å": {"Si72–O76": 3.61, "Si46–H77": 4.67, "O76–H77": 0.96, "Si72–Si46": 2.32}, "stiff_vibrations_per_cm": [1653, 3791, 3885], "bonded_neighbours_Å": {"Si46": "Si72 2.32, Si37 2.35, Si45 2.35, Si43 2.35", "Si72": "F74 1.58, F75 1.59, F73 1.59, Si46 2.32", "O76": "H77 0.96, H78 0.96", "H77": "O76 0.96"}, "loewdin_charges_e": {"Si46": -0.07, "Si72": 1.69, "O76": -0.73, "H77": 0.42, "mean of all atoms": 0.04}, "gap_eV": {"r²SCAN+rVV10": 1.42, "HSE06-D3(BJ)": 1.85}, "dipole_e_Å": -0.16}, {"state": "the saddle", "is": "a saddle", "energy_eV": 1.24, "lengths_Å": {"Si72–O76": 1.74, "Si46–H77": 1.94, "O76–H77": 1.13, "Si72–Si46": 2.88}, "angles_deg": {"H77–O76–Si72": 91, "Si46–Si72–O76": 75, "O76–H77–Si46": 146, "Si72–Si46–H77": 46}, "imaginary_wavenumber_per_cm": 928, "stiff_vibrations_per_cm": [1759, 3587], "bonded_neighbours_Å": {"Si46": "Si45 2.35, Si43 2.35, Si37 2.37, Si72 2.88", "Si72": "F74 1.57, F75 1.58, F73 1.59, O76 1.74, Si46 2.88", "O76": "H78 0.98, H77 1.13, Si72 1.74", "H77": "O76 1.13"}, "loewdin_charges_e": {"Si46": -0.2, "Si72": 1.95, "O76": -0.63, "H77": 0.3, "mean of all atoms": 0.04}, "gap_eV": {"r²SCAN+rVV10": 1.42, "HSE06-D3(BJ)": 1.85}, "dipole_e_Å": 0.1}, {"state": "the path's end", "is": "a minimum", "energy_eV": -1.11, "lengths_Å": {"Si72–O76": 1.6, "Si46–H77": 1.49, "O76–H77": 2.95, "Si72–Si46": 4.31}, "stiff_vibrations_per_cm": [2181, 3754], "bonded_neighbours_Å": {"Si46": "H77 1.49, Si43 2.34, Si45 2.34, Si37 2.35", "Si72": "F74 1.57, F73 1.57, F75 1.57, O76 1.60", "O76": "H78 0.96, Si72 1.60", "H77": "Si46 1.49"}, "loewdin_charges_e": {"Si46": 0.16, "Si72": 2.08, "O76": -0.76, "H77": -0.06, "mean of all atoms": 0.04}, "gap_eV": {"r²SCAN+rVV10": 1.42, "HSE06-D3(BJ)": 1.85}, "dipole_e_Å": -0.3}, {"state": "the surface after the step", "is": "a minimum", "lengths_Å": {"Si46–H77": 1.5}, "stiff_vibrations_per_cm": [2148], "bonded_neighbours_Å": {"Si46": "H77 1.50, Si45 2.35, Si37 2.35, Si43 2.35", "H77": "Si46 1.50"}, "loewdin_charges_e": {"Si46": 0.15, "H77": -0.05, "mean of all atoms": 0.04}, "gap_eV": {"r²SCAN+rVV10": 1.42, "HSE06-D3(BJ)": 1.85}, "band_edges_from_the_vacuum_eV": {"r²SCAN+rVV10": {"highest_filled": -5.04, "lowest_empty": -3.62}, "HSE06-D3(BJ)": {"highest_filled": -5.27, "lowest_empty": -3.42}}, "dipole_e_Å": 0.0}, {"state": "the leaving gas", "is": "a molecule of SiHOF₃", "lengths_Å": {"Si72–O76": 1.6}, "stiff_vibrations_per_cm": [3902], "bonded_neighbours_Å": {"Si72": "F74 1.56, F75 1.57, F73 1.57, O76 1.60", "O76": "H78 0.96, Si72 1.60"}, "loewdin_charges_e": {"Si72": 2.1, "O76": -0.77, "mean of all atoms": 0.06}, "homo_lumo_gap_eV": {"r²SCAN+rVV10": 8.55, "HSE06-D3(BJ)": 9.34}}]}, "structures": {"about": "Positions in Å of the reacting groups and the atoms that hold them, with the vacuum along +z. The minima and saddles are r²SCAN+rVV10's. The slab is periodic in its plane, so two bonded atoms may be printed a cell apart.", "the path's start": "Si37 5.79 5.56 13.79; Si43 1.91 5.56 13.77; Si45 3.85 2.20 13.76; Si46 3.85 4.44 14.49; Si72 3.79 4.40 16.80; F73 3.77 5.85 17.45; F74 2.51 3.66 17.35; F75 5.04 3.66 17.45; O76 6.79 6.15 17.79; H77 6.73 5.23 18.07; H78 5.96 6.53 18.07", "the saddle": "Si37 5.73 5.53 13.74; Si43 1.94 5.54 13.80; Si45 3.85 2.23 13.80; Si46 3.83 4.43 14.64; Si72 3.63 4.17 17.51; F73 3.81 4.19 19.09; F74 2.20 4.81 17.36; F75 3.76 2.62 17.23; O76 5.00 5.20 17.23; H77 4.93 5.03 16.12; H78 5.81 5.20 17.77", "the path's end": "Si37 5.76 5.55 13.79; Si43 1.92 5.55 13.76; Si45 3.85 2.22 13.77; Si46 3.83 4.44 14.53; Si72 5.13 4.34 18.63; F73 5.71 4.16 20.08; F74 3.64 4.79 18.78; F75 5.16 2.93 17.94; O76 5.92 5.44 17.79; H77 3.79 4.44 16.02; H78 6.64 5.18 17.20"}, "run_times": ["relaxations with the learned potential PET-MAD and D3(BJ) (75 atoms): 60 s on 8 vCPUs (AMD EPYC).", "r²SCAN+rVV10 relaxation in our DFT code, with the learned potential PET-MAD choosing the steps, 10 runs (72 to 78 atoms): 23 to 100 s each on 16 vCPUs (AMD EPYC, Intel Xeon).", "r²SCAN+rVV10 single point in our DFT code, with a search for lower electronic states, 13 runs (72 to 78 atoms): 44 to 69 s each on 16 vCPUs (AMD EPYC).", "search for the step's paths with the learned potential PET-MAD and D3(BJ) (78 atoms): 1,562 s on 16 vCPUs (AMD EPYC).", "starts for a second search with the learned potential PET-MAD and D3(BJ) (78 atoms): 144 s on 8 vCPUs (Intel Xeon).", "searches for saddles and their ends with a learned potential, and not DFT (78 atoms): 60 s on one shared H100.", "single points on a second search's paths with the learned potential PET-MAD and D3(BJ) (78 atoms): 62 s on 4 vCPUs (AMD EPYC).", "r²SCAN+rVV10 relaxation of a molecule in our DFT code, with the learned potential PET-MAD choosing the steps, 3 runs (3 to 6 atoms): 12 to 29 s each on 8 vCPUs (AMD EPYC).", "r²SCAN+rVV10 single point of a molecule in our DFT code, with a search for lower electronic states, 3 runs (3 to 6 atoms): 12 to 24 s each on 8 vCPUs (AMD EPYC).", "r²SCAN+rVV10 search for saddles and their ends in our DFT code, with the learned potential PET-MAD choosing the steps (78 atoms): 634 s on 16 vCPUs (AMD EPYC).", "search for the lowest product with the learned potential PET-MAD and D3(BJ) (78 atoms): 130 s on 16 vCPUs (AMD EPYC).", "first guesses at the step's saddles with the learned potential PET-MAD and D3(BJ) (78 atoms): 173 s on 16 vCPUs (Intel Xeon).", "relaxations with a learned potential, and not DFT (72 atoms): 14 s on one shared H100.", "checks of the proposed structures with the learned potential PET-MAD and D3(BJ) (78 atoms): 34 s on 8 vCPUs (AMD EPYC).", "rev-vdW-DF2 single point of a molecule in our DFT code, with a search for lower electronic states, 2 runs (3 to 6 atoms): 13 to 14 s each on 8 vCPUs (AMD EPYC).", "RPBE single point of a molecule in our DFT code, with a search for lower electronic states, 2 runs (3 to 6 atoms): 6 to 10 s each on 8 vCPUs (AMD EPYC).", "HSE06-D3(BJ) single point of a molecule in our DFT code, with a search for lower electronic states, 2 runs (3 to 6 atoms): 12 to 17 s each on 8 vCPUs (AMD EPYC).", "ωB97M-V single point of a molecule in our DFT code, with a search for lower electronic states, 2 runs (3 to 6 atoms): 32 to 48 s each on 8 vCPUs (AMD EPYC).", "rev-vdW-DF2 single point in our DFT code, with a search for lower electronic states (75 atoms): 37 s on 16 vCPUs (AMD EPYC).", "RPBE single point in our DFT code, with a search for lower electronic states (75 atoms): 41 s on 16 vCPUs (AMD EPYC).", "HSE06-D3(BJ) single point in our DFT code, with a search for lower electronic states (75 atoms): 17 s on one H100.", "ωB97M-V single point in our DFT code, with a search for lower electronic states (75 atoms): 51 s on one H100.", "rev-vdW-DF2 single points on 4 structures in our DFT code, with a search for lower electronic states (78 atoms): 136 s on 16 vCPUs (AMD EPYC).", "RPBE single points on 4 structures in our DFT code, with a search for lower electronic states (78 atoms): 103 s on 16 vCPUs (AMD EPYC).", "HSE06-D3(BJ) single points on 4 structures in our DFT code, with a search for lower electronic states (78 atoms): 64 s on one H100.", "ωB97M-V single points on 4 structures in our DFT code, with a search for lower electronic states (78 atoms): 193 s on one H100.", "r²SCAN+rVV10 force constants by finite differences in our DFT code, 5 runs (72 to 78 atoms): 189 to 492 s each on 16 vCPUs (AMD EPYC).", "r²SCAN+rVV10 force constants by finite differences in our DFT code, 2 runs (3 to 6 atoms): 34 to 105 s each on 8 vCPUs (AMD EPYC).", "single points of a molecule or a capped cluster in HSE06-D3(BJ), ωB97M-V, r²SCAN+rVV10, in a triple-zeta basis, in our DFT code, 7 runs (3 to 20 atoms): 4 to 16 s each on 8 vCPUs (AMD EPYC).", "CCSD(T) of a molecule or a capped cluster in a triple-zeta basis, with MP2 in a quadruple-zeta one, in our DFT code, 4 runs (17 to 20 atoms): 46 to 93 s each on 16 vCPUs (AMD EPYC).", "CCSD(T) of a molecule or a capped cluster in a triple-zeta basis, with MP2 in a quadruple-zeta one, in our DFT code, 3 runs (3 to 14 atoms): 4 to 37 s each on 8 vCPUs (AMD EPYC)."]}